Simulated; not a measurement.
{"formula": "Y6FeTe2", "space_group": "P-62m", "property": "magnetic ground state among collinear orders", "method": {"name": "r²SCAN+rVV10", "program": "our DFT code", "known_error": "On metals of V to Ni other than oxides and halides in our tests, it told rightly whether a magnet has a net moment or is an antiferromagnet in 82 of 96, made strong magnets' net moments 14% too large on average, and gave moments to 13 of 22 that have no magnetic order. Its competing phases and elements may have used any of our builds. Put on one zero, their energies agreed within 0.13 meV per atom in nine of ten, but about one magnetic run in fifty ended in another state."}, "notes": ["The moments are spins alone, and a site's is that within a sphere whose radius is about 0.4 of its atom's shortest bond.", "A label such as Y2 counts that element's sites, in the structure's order.", "The values with spin–orbit coupling rest on a further run, with no atom moved and the spins started along c. All the others leave it out.", "The polarisation is averaged over about 0.1 eV.", "Moments that are too large can reverse the polarisation's sign, as they do in iron.", "In our tests, without rVV10, r²SCAN made most magnetic metals' net moments too large, a few by over half. A weak moment can be several times too large, and even a large one may not be real."], "caution": "Some of these results are doubtful; see the notes after them.", "values": {"magnetic_order": "ferromagnetic", "kind_of_order_is_decided_in_this_method": true, "net_moment_μB_per_formula_unit": 1.62, "magnetisation_T": 0.078, "site_moments_μB": {"Y2": -0.13, "Fe": 2.6}, "spin_polarisation_at_fermi_level_percent": 10, "with_spin_orbit": {"sizes_of_spin_moments_μB": {"Fe": 2.59}, "net_spin_moment_μB_per_formula_unit": 2.03}, "without_it_on_the_same_k_points": {"sizes_of_spin_moments_μB": {"Fe": 2.59}, "net_spin_moment_μB_per_formula_unit": 2.04}, "list_of_orders": [{"order": "parallel spins", "energy_meV_per_magnetic_atom": 0}, {"order": "spins opposed in none of the Fe–Fe pairs at 4.07 Å and 1/3 at 8.30 Å", "energy_meV_per_magnetic_atom": 15.7}, {"order": "spins opposed in none of the Fe–Fe pairs at 4.07 Å and 2/3 at 8.30 Å", "energy_meV_per_magnetic_atom": 31}, {"order": "spins opposed in all of the Fe–Fe pairs at 4.07 Å and none at 8.30 Å", "energy_meV_per_magnetic_atom": 102}]}, "structure": {"cell": {"a": 8.3, "c": 4.067}, "sites": [["Y", "3f", 0.3991, 0, 0], ["Y", "3g", 0.7608, 0, 0.5], ["Fe", "1a", 0, 0, 0], ["Te", "2d", "1/3", "2/3", 0.5]], "relaxed_in": "r²SCAN+rVV10", "starting_structure": "a calculated one from the Alexandria database"}, "ground_state": {"method": "r²SCAN+rVV10", "program": "our DFT code", "energy_above_hull_meV_per_atom": 28}, "repeats": [{"of": "relaxation and ground state", "report": ["VASP relaxed Y₆FeTe₂ again in r²SCAN+rVV10, from our DFT code's structure but with its own starting spins, with VASP's own PAW files and energies of the elements. Our DFT code's values are in brackets.", "It has space group P-62m, with a = 8.297 Å (8.300 Å), c = 4.086 Å (4.067 Å), and no atom shifted by more than 0.004 Å within the cell.", "Formation energy: −0.690 eV per atom (−0.696).", "Volume: 27.06 Å³ per atom (26.95).", "Gap: 0.00 eV (0.00).", "Net moment: 2.03 μB per formula unit (1.62).", "Largest site moment: 2.62 μB (2.60).", "Magnetism: ferromagnetic, with a net moment of 2.03 μB per formula unit (μ₀M = 0.097 T). The moments within atomic spheres, whose radii are about 0.4 of each atom's shortest bond and so grow with it, are Y1 0.04, Y2 −0.12, Fe 2.62 μB.", "This is the lowest state found from five collinear starts (one more did not converge). On the structure relaxed from parallel spins, rougher runs with fewer k-points give the states these energies in meV per Fe, by the share of Fe–Fe pairs that are opposed: parallel, 0; none at 4.06 Å and 2/3 at 8.32 Å, +31; all at 4.06 Å and none at 8.32 Å, +109; all at 4.06 Å and 2/3 at 8.32 Å, +117. With each relaxed and with the full k-points, the best other state lies 29 meV per Fe higher. The list leaves out the state without moments, which lies at +668."], "run_times": {"this_calculation": ["VASP, r²SCAN+rVV10 single point, 6 runs (9 atoms, light settings): from 5.2 min (45 k-points, spin-polarised) to 18 min (360 k-points, spin-polarised) on 4 vCPUs (AMD EPYC), summing to 74 min.", "VASP, r²SCAN+rVV10 single point, 5 runs (spin-polarised): from 12 min (18 atoms, 5×5×5 k-mesh, light settings) to 49 min (9 atoms, 250 k-points) on 16 vCPUs, summing to 2.6 h.", "The learned potential PET-OMat, finite-difference Hessian to precondition DFT's relaxation, 3 runs: from 8 s (9 atoms) to 10 s (18 atoms) on 4 vCPUs (AMD EPYC), summing to 27 s.", "VASP, r²SCAN+rVV10 relaxation, 2 runs (9 atoms, spin-polarised, 3 steps): 25 min (128 k-points) and 56 min (250 k-points) on 16 vCPUs (AMD EPYC).", "VASP, r²SCAN+rVV10 relaxation (18 atoms, 120 k-points, spin-polarised, 4 steps): 45 min on 32 vCPUs (Intel Xeon).", "VASP, r²SCAN+rVV10 single point, unfinished (36 atoms, 108 k-points, spin-polarised, light settings): 6.0 h on 16 vCPUs (AMD EPYC).", "VASP, r²SCAN+rVV10 single point with band energies (9 atoms, 250 k-points, bands at 80 k-points, spin-polarised): 25 min on 16 vCPUs (AMD EPYC).", "Together these used 194 vCPU-hours."]}}], "notes_on_the_results": {"notes": ["By their coarse meshes of k-points, the list's energies can be several meV off.", "This is the lowest state found from six collinear starts. The list's distances and energies, per Fe, are from rougher runs with fewer k-points, on the structure relaxed from parallel spins. With the full k-points, and relaxed only where that promised a gain, the best other state of short period (spins opposed in none of the pairs at 4.07 Å and 2/3 at 8.30 Å) lies 31 meV per Fe higher. An order that turns over less often, as with two layers up and two down, or unevenly, as with one spin in four, lies closer to parallel spins, at +19.5 meV per Fe with the full k-points, but isn't counted as the best other state. The list leaves out further states, from +113 up."]}}